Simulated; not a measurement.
{"conductor": "TiSi2 (C54)", "space_group": "Fddd", "boundary": "(121) twin boundary", "disorientation_deg": 89, "series": ["The resistance of grain boundaries in TiSi2 (C54): twins by 180° about the boundary's normal", "The resistance of the (121) twin boundary in C54 conductors"], "method": "Landauer transmission at zero bias between two semi-infinite perfect crystals, from plane-wave PAW DFT in our DFT code, in r²SCAN, PBEsol and LAK (the meta-GGA of Lebeda, Aschebrock and Kümmel), all on one structure. The junction's potential comes from a slab of 404 atoms, with about 15 Å or more of each crystal, k-points that span 57 Å or more, Fermi–Dirac occupations at 300 K and no search for lower electronic states. Each crystal's potential comes from a bulk run of its own. The plane waves fade out smoothly around 360 eV in r²SCAN, 330 eV in PBEsol and 570 eV in LAK. The conductance per area, G, is averaged over the electrons' energies at 300 K, with the atoms at rest, and is summed over 201 inequivalent k-points in r²SCAN, which the program refined. With G₁ and G₂ the perfect crystals' ballistic conductances, the specific resistance is 1/G − (1/G₁ + 1/G₂)/2, a formula that takes the arriving electrons' directions to be randomised. 1 fΩ m² is 10⁻¹⁵ Ω m². In r²SCAN, PBEsol and LAK we left out the program's second self-consistent run, at 300 K and on refined k-points.", "structure_found_by": "The clean boundary is flat, ordered and at 0 K. 2,688 trials on interatomic potentials, ranked by the learned potential PET-MAD, proposed its forms, at the crystal's own composition. r²SCAN relaxed the best in a periodic bicrystal, whose boundaries are about 13 Å apart, and this is the lowest that ended soundly, or the simplest that ties with it. It was then set between two perfect crystals at r²SCAN's lattice, which were held at the offset of that bicrystal's grains, and r²SCAN relaxed the 19 Å between them again, in a slab with about 7 Å or more of each.", "tests": "On 15 ordered grain boundaries in 11 conductors, 25 Å of each crystal in the slab changed the resistance by at most 0.5%. Relaxing a region about 10 Å thicker around each of those boundaries changed its resistance by at most 2%. As a second code, SIESTA with TBtrans repeated 200 of our smaller ordered boundaries in PBEsol, on the same structures and by the same formula. Of those, 95 had a guest, and 183 were drawn at random. It gave no result on 2 more. Our DFT code's whole resistance differed from SIESTA's by a median 1.3%, and by at most 20%.", "lab_check": "We found no usable measurement of the resistance of a boundary or fault in such a compound. On elemental metals' clean boundaries this method missed its lab check, as in earlier studies, since real polycrystals resisted up to several times as much.", "results": {"r²SCAN": {"specific_resistance_fOhm_m2": 2.12, "conductance_per_fOhm_m2": 0.2702, "perfect_crystal's_ballistic_conductance_per_fOhm_m2": 0.633, "percent_of_channels_reflected": 57.3, "program's_estimate_of_the_k_sum's_error_in_the_conductance_percent": 0.8}, "PBEsol": {"specific_resistance_fOhm_m2": 2.09, "conductance_per_fOhm_m2": 0.2723, "perfect_crystal's_ballistic_conductance_per_fOhm_m2": 0.632, "percent_of_channels_reflected": 56.9, "program's_estimate_of_the_k_sum's_error_in_the_conductance_percent": 0.7}, "LAK": {"specific_resistance_fOhm_m2": 2.11, "conductance_per_fOhm_m2": 0.2721, "perfect_crystal's_ballistic_conductance_per_fOhm_m2": 0.637, "percent_of_channels_reflected": 57.3, "program's_estimate_of_the_k_sum's_error_in_the_conductance_percent": 0.8}}, "range_across_methods_as_percent_of_their_mean": 1.5, "resistivity_that_one_such_boundary_across_a_line_every_10_nm_would_add_uOhm_cm": {"r²SCAN": 21.2, "PBEsol": 20.9, "LAK": 21.1}, "copper_calculated_likewise": {"boundary": "Σ5 (210)[001] symmetric tilt boundary", "specific_resistance_fOhm_m2": {"r²SCAN": 0.142, "PBEsol": 0.14, "LAK": 0.146}, "this_boundary's_over_that": {"r²SCAN": 15, "PBEsol": 15, "LAK": 14}}, "the_boundary": {"about": "In r²SCAN, for the clean boundary in the periodic bicrystal. A bond joins unlike atoms within 3.47 Å. An atom is disturbed if its neighbours lie, as a root mean square, over a tenth of the shortest bond from their places in either grain.", "lattice_constants_A": [4.779, 8.228, 8.521], "energy_J_m2": 1.201, "excess_volume_A3_per_A2": 0.22, "repeat's_area_A2": 114.4, "the_boundary's_plane_is": "no mirror or glide plane", "disturbed_atoms_per_nm2": 44.6, "net_bonds_missing_per_nm2": 8.7, "shortest_distances_A": {"bicrystal": {"Si–Si": 2.34, "Si–Ti": 2.43, "Ti–Ti": 2.94}, "bulk": {"Si–Si": 2.52, "Si–Ti": 2.55, "Ti–Ti": 3.19}}}, "its_electrons": {"method": "r²SCAN", "percent_reflected_at_0.15_eV_below_the_Fermi_level_at_it_and_0.15_eV_above": [58, 57, 56], "least_and_most_Bader_charge_e": {"between_the_crystals": {"Ti": [1.18, 1.28], "Si": [-0.91, -0.43]}, "in_the_lower_crystal": {"Ti": 1.25, "Si": -0.62}}}, "structure": {"repeat_in_the_plane_A": [[9.77, 0.0, 0.0], [-4.675, 11.713, 0.0]], "lower_crystal": {"fills_the_heights_below_A": 3.913, "vectors_A": [[-4.885, 0.0, 0.0], [-0.21, -11.713, 0.0], [-1.1688, 4.3732, 1.464]], "atoms_A": [["Ti", 5.83, -0.813, 11.489], ["Ti", 7.104, -0.775, 8.561], ["Si", 8.377, -1.676, 4.682], ["Si", 8.377, 0.203, 6.585], ["Si", 7.104, -2.726, 6.585], ["Si", 7.104, 1.176, 10.538]]}, "atoms_between_A": [["Ti", 2.327, 0.745, 4.177], ["Ti", 7.211, 0.748, 4.177], ["Ti", 1.26, 9.526, 4.161], ["Ti", -3.625, 9.533, 4.167], ["Si", 2.424, 7.11, 4.676], ["Si", -2.46, 7.111, 4.671], ["Si", 3.699, 10.037, 4.68], ["Si", -1.183, 10.036, 4.678], ["Si", 4.866, 7.542, 5.116], ["Si", 3.602, 4.613, 5.113], ["Si", -0.02, 7.539, 5.112], ["Si", -1.283, 4.61, 5.122], ["Ti", 1.158, 5.113, 5.628], ["Ti", 6.049, 5.12, 5.626], ["Ti", 4.771, 2.177, 5.634], ["Ti", -0.117, 2.188, 5.631], ["Si", 1.252, 11.467, 6.142], ["Si", -3.635, 11.49, 6.155], ["Si", 7.214, 2.696, 6.148], ["Si", 2.329, 2.696, 6.138], ["Si", 8.36, 0.204, 6.587], ["Si", 2.419, 8.986, 6.569], ["Si", 3.487, 0.196, 6.593], ["Si", -2.461, 9.002, 6.579], ["Ti", -1.289, 6.562, 7.09], ["Ti", 3.598, 6.564, 7.095], ["Ti", 4.863, 9.495, 7.1], ["Ti", -0.024, 9.48, 7.101], ["Si", 6.048, 7.082, 7.58], ["Si", 1.149, 7.069, 7.585], ["Si", 4.782, 4.132, 7.585], ["Si", -0.106, 4.134, 7.609], ["Si", 2.337, 4.563, 8.024], ["Si", 1.055, 1.665, 8.039], ["Si", 5.95, 1.613, 8.037], ["Si", 7.221, 4.593, 8.05], ["Ti", 3.526, 2.163, 8.56], ["Ti", 2.42, 10.94, 8.581], ["Ti", -2.459, 10.951, 8.594], ["Ti", 8.372, 2.171, 8.617], ["Si", 3.562, 8.528, 9.04], ["Si", -1.326, 8.524, 9.066], ["Si", 4.86, 11.465, 9.075], ["Si", -0.014, 11.422, 9.099], ["Si", 4.774, 6.032, 9.457], ["Si", -0.148, 5.991, 9.478], ["Si", 5.997, 8.946, 9.489], ["Si", 1.104, 8.916, 9.497], ["Ti", 2.322, 6.52, 9.96], ["Ti", 5.98, 3.551, 9.971], ["Ti", 1.135, 3.647, 10.086], ["Ti", -2.57, 6.557, 10.109], ["Si", 3.584, 4.135, 10.461], ["Si", 2.249, 1.174, 10.502], ["Si", 7.151, 1.125, 10.588], ["Si", -1.34, 4.131, 10.651], ["Si", 4.704, 1.614, 10.953], ["Si", -0.223, 1.663, 11.007], ["Si", 3.564, 10.352, 11.01], ["Si", -1.306, 10.358, 11.092], ["Ti", -3.71, 10.958, 11.383], ["Ti", 4.662, 7.851, 11.422], ["Ti", -0.309, 7.865, 11.464], ["Ti", 1.131, 10.811, 11.498], ["Si", 5.781, 5.393, 11.764], ["Si", 0.932, 5.616, 11.845], ["Si", 2.213, 8.349, 11.866], ["Si", -2.799, 8.612, 12.102], ["Si", 2.456, 2.972, 12.32], ["Si", -1.575, 5.751, 12.552], ["Si", 6.076, 1.179, 12.964], ["Ti", 3.615, 0.605, 13.052], ["Ti", 0.035, 3.565, 13.047], ["Si", 4.765, 9.757, 13.072], ["Si", 1.189, 1.165, 13.1], ["Ti", 4.813, 3.5, 13.11], ["Ti", 8.511, 0.576, 13.122], ["Si", 4.054, 6.159, 13.275], ["Si", 0.448, 9.163, 13.419], ["Si", 7.37, 3.088, 13.562], ["Si", 2.315, 4.704, 13.965], ["Ti", 0.254, 6.404, 14.22], ["Si", 6.17, 5.484, 14.238], ["Si", -1.819, 8.287, 14.247], ["Si", 2.513, 8.401, 14.393], ["Ti", -3.336, 10.831, 14.637], ["Ti", 1.535, 10.937, 14.676], ["Ti", 5.206, 7.927, 14.679], ["Si", 4.877, 1.642, 15.14], ["Si", -0.901, 10.491, 15.153], ["Si", 0.036, 1.68, 15.16], ["Si", 3.947, 10.407, 15.229], ["Si", -1.066, 4.236, 15.412], ["Si", 7.384, 1.262, 15.544], ["Si", 2.485, 1.223, 15.563], ["Si", 3.854, 4.072, 15.726], ["Ti", 6.286, 3.627, 16.054], ["Ti", 2.66, 6.53, 16.105], ["Ti", -2.226, 6.548, 16.116], ["Ti", 1.35, 3.656, 16.122], ["Si", 1.485, 8.97, 16.614], ["Si", 5.086, 6.045, 16.635], ["Si", -3.371, 8.969, 16.645], ["Si", 0.226, 6.004, 16.758], ["Si", 3.94, 8.543, 17.077], ["Si", -4.542, 11.504, 17.07], ["Si", 0.35, 11.486, 17.088], ["Si", -0.964, 8.544, 17.106], ["Ti", 8.713, 2.207, 17.529], ["Ti", -2.101, 10.983, 17.535], ["Ti", 3.81, 2.17, 17.56], ["Ti", 2.783, 10.98, 17.561], ["Si", 7.537, 4.593, 18.075], ["Si", 6.275, 1.696, 18.086], ["Si", 1.376, 1.698, 18.1], ["Si", 2.651, 4.603, 18.1], ["Si", 0.205, 4.178, 18.52], ["Si", 5.098, 4.157, 18.531], ["Si", 1.512, 7.127, 18.533], ["Si", 6.383, 7.095, 18.536], ["Ti", -0.942, 6.585, 19.033], ["Ti", 0.341, 9.526, 19.027], ["Ti", 3.945, 6.588, 19.035], ["Ti", 5.227, 9.524, 19.035], ["Si", 2.785, 9.028, 19.547], ["Si", -2.103, 9.02, 19.543], ["Si", 3.825, 0.232, 19.548], ["Si", 8.722, 0.233, 19.549], ["Si", 2.663, 2.721, 20.0], ["Si", 1.602, 11.518, 19.98], ["Si", 7.551, 2.722, 19.994], ["Si", -3.283, 11.51, 19.996], ["Ti", 5.106, 2.217, 20.502], ["Ti", 0.222, 2.218, 20.502], ["Ti", 1.493, 5.144, 20.501], ["Ti", 6.378, 5.146, 20.492], ["Si", 0.322, 7.566, 21.02], ["Si", 5.209, 7.57, 21.015], ["Si", -0.949, 4.645, 21.012], ["Si", 3.938, 4.642, 21.014], ["Si", -2.121, 7.137, 21.454], ["Si", -0.84, 10.063, 21.452], ["Si", 2.767, 7.138, 21.451], ["Si", 4.048, 10.071, 21.449], ["Ti", 1.601, 9.561, 21.955], ["Ti", -3.283, 9.56, 21.964], ["Ti", 2.669, 0.774, 21.963], ["Ti", 7.553, 0.778, 21.96], ["Si", 1.498, 3.195, 22.477], ["Si", 6.383, 3.199, 22.471], ["Si", 0.224, 0.268, 22.48], ["Si", 5.11, 0.27, 22.478], ["Si", -0.944, 2.764, 22.917], ["Si", 0.327, 5.691, 22.91], ["Si", 3.941, 2.766, 22.916], ["Si", 5.214, 5.692, 22.907]], "upper_crystal": {"fills_the_heights_above_A": 23.168, "vectors_A": [[4.885, 0.0, 0.0], [0.21, 11.713, 0.0], [1.1688, -4.3732, 1.464]], "atoms_A": [["Ti", -0.735, 12.526, 24.888], ["Ti", -2.009, 12.488, 21.96], ["Si", -3.282, 13.389, 18.081], ["Si", -3.282, 11.51, 19.984], ["Si", -2.009, 14.439, 19.984], ["Si", -2.009, 10.537, 23.937]]}}, "run_times": ["r²SCAN relaxation between two leads, in our DFT code (268 atoms): 20 s on one H200.", "r²SCAN transmission in our DFT code (404 atoms): 487 s on one H100.", "PBEsol transmission in our DFT code (404 atoms): 481 s on one H100.", "LAK transmission in our DFT code (404 atoms): 867 s on one H100."]}